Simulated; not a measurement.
{"property": "binding energies and charge levels of a defect pair", "host": "bixbyite In₂O₃", "formula": "In2O3", "space_group": "Ia-3", "defect": "C on a site of O next to Si on a site of In", "symbol": "C_O–Si_In", "method": "The defects' values and the gaps are calculated by DFT, and not measured. The main ones are the hybrid HSE06's, with PBE0's and r²SCAN's beside them where those were obtained. The program is the DFT code, a plane-wave PAW code, at 420 eV, with one mean-value k-point in each supercell. In every functional the cell is held at r²SCAN's lattice, and the host's sites and the distances between them are r²SCAN's. At each charge r²SCAN relaxed many starts in the small cell (sites, bonds made or broken, spins and random moves), and the best of those in the main cell. HSE06 then relaxed the best few at the charges that might be stable, with further starts where a carrier might settle on one atom. PBE0, whose gap is wider, relaxed HSE06's lowest states again. Charged cells have Kumagai and Oba's correction (Phys. Rev. B 89, 195205), by our own code, with the static permittivity. Band edges are the perfect crystal's in the same functional, a hybrid's from a coarse mesh plus r²SCAN's change to a fine one, and they aren't shifted to the measured gap. As a check of the size, r²SCAN's lowest structures were relaxed again in the large cell. There is no spin–orbit coupling, dispersion term or vibrational energy. Each run's spin is collinear and fixed. Open shells with no net spin were tried only on dangling bonds in a covalent crystal, or where some moments had turned over by themselves. Holes on separate anions were mostly tried only with parallel spins, so their net spin is undecided.", "known_error": "Against 60 measured levels of pairs, most of them in Si and none a deep one in an oxide, this method's HSE06 missed by 0.09 eV on average and by at most 0.42, so close levels or spins may be in the wrong order, and 14 of the 60 came out metastable or at or beyond a band's edge. Against 18 measured binding energies HSE06 missed by 0.21 eV on average and by at most 0.74, nearly always binding too strongly. Other functionals' values weren't checked against measurements. Levels in wide-gap oxides and nitrides are probably less sure, since they move with the share of exact exchange. The large cell moved about 95% of r²SCAN's levels and bindings by 0.09 eV or less, though it tends to move a layered host's further. Searching 61 defects again, with three times the random moves, found a lower state in HSE06 for 5 of them, by 0.2 to 0.5 eV, and at 7 of 183 stable charges.", "definitions": "The two parts are nearest neighbours of their kinds of site, except where an atom has left its site and joins them, and an interstitial lies beside its partner or on an atom beside it. A binding energy is the separate parts' energy less the pair's, so it's positive where they attract. At a fixed charge the parts share it in the cheapest way that their counted states allow, which may leave a hole (h⁺) or an electron (e⁻) to the crystal. At a given Fermi level each has its own stable charge, and electrons come and go at that level. A neutral defect is the lowest of its neutral state and its charged ones with their carriers given to the crystal, at the band's edge or self-trapped. Each charge has the lowest sites, shape and spin that were found for it, so a level may join states on unlike sites. Levels are thermodynamic. Stable charges, structures and unlabelled values are HSE06's. A level at or just beyond an edge is of a localised state, and may lie inside the real gap, above all where HSE06's is too narrow. Another functional's values are for the same charges, from its own valence band, and may lie outside its own gap. They're left out where no such state was obtained in it, or its lowest isn't counted. A state isn't counted if a carrier has over 30% of its weight spread on the far half of the atoms, so shallow, hydrogen-like levels are missing, and such a donor or acceptor shows as charged across the gap. Nor is one in which the host breaks down at an extreme charge, by joining its anions with more holes than the parts bring or by further atoms leaving their sites, though most that have a milder charge's shape do count, as do most pairs with v_O at +2. Such states weren't searched in full. A state's energy is its cell's less the perfect cell's, with its electrons exchanged at the valence band's top and no reservoir for its atoms. Its nearest atoms are in Å from its middle. An atom's moment is the spin in its share of the cell, which can be a neighbour's dangling bond's. A small v is a vacancy.", "notes_with_values_in_HSE06_unless_they_name_another_method": ["Some of these results are doubtful; see the notes after them."], "band_gap_eV": {"HSE06": 2.6, "PBE0": 3.3, "r2SCAN": 1.66}, "binding_energies": {"at_fixed_charge": [{"reaction": "C_O(+6) + Si_In(+1) → C_O–Si_In(+7)", "binding_eV": {"HSE06": -0.2, "PBE0": -0.2, "r2SCAN": -0.39, "r2SCAN_in_the_large_cell": -0.5}}, {"reaction": "C_O(+4) + Si_In(+1) → C_O–Si_In(+5)", "binding_eV": {"HSE06": 0.73, "PBE0": 0.73, "r2SCAN": 0.5, "r2SCAN_in_the_large_cell": 0.42}}, {"reaction": "C_O(+4) + Si_In(+1) + e⁻ → C_O–Si_In(+4)", "binding_eV": {"HSE06": 1.41}}, {"reaction": "C_O(+2) + Si_In(+1) → C_O–Si_In(+3)", "binding_eV": {"HSE06": 1.29, "PBE0": 1.29, "r2SCAN": 1.1}}], "by_fermi_level_in_HSE06": [{"fermi_level": "the host's own trapped hole's", "reaction": "C_O(+6) + Si_In(+1) → C_O–Si_In(+7)", "binding_eV": {"HSE06": -0.2}}, {"fermi_level": "mid-gap", "reaction": "C_O(+6) + Si_In(+1) + 2 e⁻ → C_O–Si_In(+5)", "binding_eV": {"HSE06": 0.64}}, {"fermi_level": "the conduction band's bottom", "reaction": "C_O(+2) + Si_In(+1) → C_O–Si_In(+3)", "binding_eV": {"HSE06": 1.29}}], "between_neutral_defects_in_HSE06": {"binding_eV": {"HSE06": 1.29}, "with_their_carriers_in_the_crystal": ["C_O–Si_In(+3)", "C_O(+2)", "Si_In(+1)"]}}, "stable_charges_in_HSE06": [7, 5, 4, 3], "charge_transition_levels": [{"transition": "(+7/+5)", "above_valence_band_eV": {"HSE06": 0.88, "PBE0": 1.26, "r2SCAN": -0.06, "r2SCAN_in_the_large_cell": -0.05}, "below_conduction_band_in_HSE06_eV": 1.72}, {"transition": "(+5/+4)", "above_valence_band_eV": {"HSE06": 1.92, "PBE0": 2.31}, "below_conduction_band_in_HSE06_eV": 0.68}, {"transition": "(+4/+3)", "above_valence_band_eV": {"HSE06": 1.99, "PBE0": 2.39}, "below_conduction_band_in_HSE06_eV": 0.61}], "levels_of_metastable_charges_between": [{"transition": "(+7/+6)", "above_valence_band_eV": {"HSE06": 1.36, "r2SCAN": 0.29}, "below_conduction_band_in_HSE06_eV": 1.25}, {"transition": "(+6/+5)", "above_valence_band_eV": {"HSE06": 0.4, "r2SCAN": -0.4}, "below_conduction_band_in_HSE06_eV": 2.2}], "levels_at_or_just_beyond_an_edge_in_HSE06": [{"transition": "(+3/0)", "above_valence_band_eV": {"HSE06": 2.83, "r2SCAN": 1.9}, "below_conduction_band_in_HSE06_eV": -0.22}], "parts_alone": {"C_O": {"stable_charges_in_HSE06": [6, 4, 2], "charge_transition_levels": [{"transition": "(+6/+4)", "above_valence_band_eV": {"HSE06": 1.34, "PBE0": 1.72, "r2SCAN": 0.39, "r2SCAN_in_the_large_cell": 0.41}, "below_conduction_band_in_HSE06_eV": 1.26}, {"transition": "(+4/+2)", "above_valence_band_eV": {"HSE06": 2.24, "PBE0": 2.63, "r2SCAN": 1.45}, "below_conduction_band_in_HSE06_eV": 0.36}], "levels_of_metastable_charges_between": [{"transition": "(+6/+5)", "above_valence_band_eV": {"HSE06": 1.45, "PBE0": 1.84, "r2SCAN": 0.59, "r2SCAN_in_the_large_cell": 0.53}, "below_conduction_band_in_HSE06_eV": 1.16}, {"transition": "(+5/+4)", "above_valence_band_eV": {"HSE06": 1.24, "PBE0": 1.6, "r2SCAN": 0.19, "r2SCAN_in_the_large_cell": 0.3}, "below_conduction_band_in_HSE06_eV": 1.36}, {"transition": "(+3/+2)", "above_valence_band_eV": {"HSE06": 1.51, "r2SCAN": 0.74}, "below_conduction_band_in_HSE06_eV": 1.1}], "levels_at_or_just_beyond_an_edge_in_HSE06": [{"transition": "(+2/-1)", "above_valence_band_eV": {"HSE06": 2.73, "PBE0": 3.11, "r2SCAN": 1.87}, "below_conduction_band_in_HSE06_eV": -0.13, "below_conduction_band_in_PBE0_eV": 0.19}]}, "Si_In": {"stable_charges_in_HSE06": [1], "charge_transition_levels": []}}, "states": [{"method": "HSE06", "charge": 7, "stable_for_fermi_levels_eV": [0.0, 0.88], "net_spin_μB": 0, "structure": "One O lies between the sites, with 1 C at 1.44 Å, 1 Si at 1.75 Å, 6 O at 2.23 to 2.88 Å and 1 In at 2.34 Å. One C lies between the sites, with 4 O at 1.36 to 1.44 Å. One Si lies 0.55 Å from a 6-fold site of In, with 4 O at 1.61 to 1.75 Å. A 4-fold site of O is empty, 1.89 Å from the O, 2.47 Å from the C and 2.75 Å from the Si. A 4-fold site of O is empty, 1.22 Å from the O, 2.30 Å from the C and 2.31 Å from the Si. The two empty sites are 2.81 Å apart. Of the host's other atoms, these have drawn apart: In–O from 2.18 to 2.88 Å, In–O from 2.23 to 3.17 Å and O–In from 2.21 to 3.16 Å.", "energy_eV": {"HSE06": 5270.043}, "of_which_Kumagai_Oba_correction_eV": 6.049, "nearest_atoms": ["O 0.17 0.13 -0.11", "C -0.24 1.30 0.62", "Si 0.45 -1.25 0.92", "O -1.00 0.92 1.69", "O 0.83 2.07 1.02", "O -1.01 2.01 -0.26", "O -0.82 -1.95 1.62", "O 1.22 -2.24 -0.10", "O 1.45 -0.43 1.97", "In -0.35 1.15 -2.15", "In -2.65 -1.55 -2.39", "In 2.77 1.09 0.76", "In 2.72 -1.61 -1.64", "In -2.91 1.28 0.72", "O -1.17 -0.31 -3.28", "O 3.81 -0.29 -0.32", "O -3.36 -2.38 -0.65", "O 1.27 2.01 -2.91", "In 0.32 1.04 3.41", "In 0.04 4.17 0.64"], "next_state_found": {"method": "HSE06", "higher_by_eV": {"HSE06": 0.12}, "net_spin_μB": 0, "structure": "One C lies between the sites, with 3 O at 1.27 to 1.30 Å. One Si lies between the sites, with 4 O at 1.62 to 1.67 Å and 3 In at 2.83 to 2.86 Å. A 6-fold site of In is empty, 1.12 Å from the C and 2.07 Å from the Si. A 4-fold site of O is empty, 3.18 Å from the C and 2.40 Å from the Si. The two empty sites are 2.21 Å apart. Those two atoms are 3.07 Å apart. Of the host's other atoms, these have drawn apart: In–O from 2.18 to 3.15 Å and In–O from 2.14 to 2.84 Å."}}, {"method": "HSE06", "charge": 6, "stable_for_fermi_levels_eV": null, "net_spin_μB": 1, "structure": "One O lies between the sites, with 1 C at 1.27 Å, 5 O at 2.23 to 2.84 Å, 2 In at 2.37 to 2.89 Å and 1 Si at 2.70 Å. One C lies between the sites, with 3 O at 1.27 to 1.30 Å. One Si lies between the sites, with 4 O at 1.62 to 1.66 Å and 3 In at 2.82 to 2.85 Å. A 6-fold site of In is empty, 1.56 Å from the O, 1.13 Å from the C and 2.10 Å from the Si. A 4-fold site of O is empty, 1.02 Å from the O, 2.24 Å from the C and 2.49 Å from the Si. A 4-fold site of O is empty, 3.72 Å from the O, 3.19 Å from the C and 2.43 Å from the Si. No atom near it has a moment of 0.1 μB.", "energy_eV": {"HSE06": 5271.4}, "of_which_Kumagai_Oba_correction_eV": 4.289}, {"method": "HSE06", "charge": 5, "stable_for_fermi_levels_eV": [0.88, 1.92], "net_spin_μB": 0, "structure": "One C lies between the sites, with 3 O at 1.38 to 1.44 Å and 1 Si at 1.87 Å. One Si lies 0.79 Å from a 6-fold site of In, with 3 O at 1.62 to 1.65 Å and 1 C at 1.87 Å. A 4-fold site of O is empty, 3.08 Å from the C and 4.92 Å from the Si. Those two atoms are 1.87 Å apart. Of the host's other atoms, these have drawn apart: O–In from 2.21 to 3.00 Å.", "energy_eV": {"HSE06": 5271.8}, "of_which_Kumagai_Oba_correction_eV": 3.036, "nearest_atoms": ["C -0.14 -0.35 0.22", "Si -0.49 -2.19 0.26", "O 0.33 0.00 1.47", "O -1.25 0.38 -0.24", "O 0.92 -0.05 -0.70", "O -1.07 -2.65 1.70", "O 0.84 -2.97 -0.31", "O -1.69 -2.57 -0.81", "In 2.03 1.20 0.84", "In -0.37 1.10 -2.07", "In -0.42 3.83 1.21", "In 2.42 3.48 -2.04", "O 3.22 2.19 -0.48", "O 1.06 2.57 2.10", "O 1.06 2.16 -3.10", "O -1.18 4.65 -0.52", "In -0.35 -4.10 -1.94", "In -2.62 -4.14 0.78"], "next_state_found": {"method": "HSE06", "higher_by_eV": {"HSE06": 0.03}, "net_spin_μB": 0, "structure": "One Si lies 0.84 Å from a 6-fold site of In, with 3 O at 1.63 Å, 1 C at 1.85 Å and 2 In at 2.88 Å. One C lies between the sites, with 2 O at 1.26 Å and 1 Si at 1.85 Å. A 4-fold site of O is empty, 2.50 Å from the Si and 2.78 Å from the C. Those two atoms are 1.85 Å apart."}}, {"method": "HSE06", "charge": 4, "stable_for_fermi_levels_eV": [1.92, 1.99], "net_spin_μB": 1, "structure": "One C lies between the sites, with 3 O at 1.38 to 1.44 Å and 1 Si at 1.86 Å. One Si lies 0.81 Å from a 6-fold site of In, with 3 O at 1.61 to 1.65 Å and 1 C at 1.86 Å. A 4-fold site of O is empty, 3.11 Å from the C and 4.94 Å from the Si. Those two atoms are 1.86 Å apart. Of the host's other atoms, these have drawn apart: O–In from 2.21 to 2.98 Å. No atom near it has a moment of 0.1 μB.", "energy_eV": {"HSE06": 5273.724}, "of_which_Kumagai_Oba_correction_eV": 1.976, "nearest_atoms": ["C -0.14 -0.36 0.23", "Si -0.49 -2.19 0.27", "O 0.33 0.00 1.47", "O -1.26 0.36 -0.24", "O 0.92 -0.06 -0.70", "O -1.08 -2.65 1.70", "O 0.83 -2.98 -0.31", "O -1.69 -2.57 -0.81", "In -0.37 1.16 -2.03", "In -0.40 3.82 1.15", "In 2.01 1.24 0.83", "In 2.37 3.47 -2.00", "O 3.26 2.19 -0.47", "O 1.06 2.57 2.15", "O 1.05 2.17 -3.15", "O -1.22 4.71 -0.53", "In -0.35 -4.09 -1.94", "In -2.62 -4.13 0.78"], "next_state_found": {"method": "HSE06", "higher_by_eV": {"HSE06": 0.06}, "net_spin_μB": 1, "structure": "One Si lies 0.83 Å from a 6-fold site of In, with 3 O at 1.63 Å, 1 C at 1.85 Å and 2 In at 2.87 to 2.88 Å. One C lies between the sites, with 2 O at 1.26 Å and 1 Si at 1.85 Å. A 4-fold site of O is empty, 2.51 Å from the Si and 2.79 Å from the C. Those two atoms are 1.85 Å apart. No atom near it has a moment of 0.1 μB."}}, {"method": "HSE06", "charge": 3, "stable_for_fermi_levels_eV": [1.99, 2.6], "net_spin_μB": 0, "structure": "One C lies between the sites, with 3 O at 1.38 to 1.44 Å and 1 Si at 1.85 Å. One Si lies 0.85 Å from a 6-fold site of In, with 3 O at 1.61 to 1.65 Å and 1 C at 1.85 Å. A 4-fold site of O is empty, 3.17 Å from the C and 4.99 Å from the Si. Those two atoms are 1.85 Å apart. Of the host's other atoms, these have drawn apart: O–In from 2.21 to 2.96 Å.", "energy_eV": {"HSE06": 5275.714}, "of_which_Kumagai_Oba_correction_eV": 1.078, "nearest_atoms": ["C -0.14 -0.39 0.23", "Si -0.49 -2.20 0.27", "O 0.32 0.02 1.47", "O -1.29 0.30 -0.23", "O 0.92 -0.10 -0.71", "O -1.08 -2.65 1.70", "O 0.83 -2.99 -0.31", "O -1.69 -2.57 -0.81", "In -0.32 3.77 0.99", "In -0.35 1.33 -1.91", "In 1.95 1.32 0.80", "In 2.24 3.45 -1.89", "O 3.34 2.18 -0.44", "O 1.01 2.20 -3.24", "O 1.07 2.56 2.27", "In -0.35 -4.07 -1.95", "In -2.62 -4.11 0.78", "O -1.30 4.84 -0.55"], "next_state_found": {"method": "HSE06", "higher_by_eV": {"HSE06": 0.09}, "net_spin_μB": 0, "structure": "One C lies between the sites, with 2 O at 1.26 Å and 1 Si at 1.85 Å. One Si lies 0.83 Å from a 6-fold site of In, with 3 O at 1.63 to 1.64 Å, 1 C at 1.85 Å and 2 In at 2.86 to 2.87 Å. A 4-fold site of O is empty, 2.80 Å from the C and 2.52 Å from the Si. Those two atoms are 1.85 Å apart."}}, {"method": "HSE06", "charge": 2, "stable_for_fermi_levels_eV": null, "net_spin_μB": 1, "structure": "One C lies between the sites, with 2 O at 1.34 Å and 1 Si at 1.78 Å. One Si lies 0.76 Å from a 6-fold site of In, with 3 O at 1.65 to 1.66 Å and 1 C at 1.78 Å. A 4-fold site of O is empty, 2.74 Å from the C and 2.49 Å from the Si. Those two atoms are 1.78 Å apart. Its largest moments, in μB, are 0.55 on C and 0.10 on O.", "energy_eV": {"HSE06": 5278.613}, "of_which_Kumagai_Oba_correction_eV": 0.496}, {"method": "HSE06", "charge": 1, "stable_for_fermi_levels_eV": null, "net_spin_μB": 0, "structure": "One O lies between the sites, with 1 C at 1.49 Å, 1 Si at 1.63 Å, 5 O at 2.55 to 3.15 Å and 4 In at 2.62 to 3.24 Å. One Si lies 0.69 Å from a 6-fold site of In, with 4 O at 1.63 to 1.65 Å. One C lies on a 4-fold site of O, with 1 O at 1.49 Å and 3 In at 2.10 to 2.24 Å. A 4-fold site of O is empty, 1.43 Å from the O, 2.79 Å from the Si and 2.54 Å from the C.", "energy_eV": {"HSE06": 5281.2}, "of_which_Kumagai_Oba_correction_eV": 0.064}, {"method": "HSE06", "charge": 0, "stable_for_fermi_levels_eV": null, "net_spin_μB": 1, "structure": "One Si lies 0.36 Å from a 6-fold site of In, with 3 O at 1.70 Å and 1 C at 1.89 Å. One C lies 0.50 Å from a 4-fold site of O, with 1 Si at 1.89 Å, 3 In at 2.24 to 2.44 Å and 2 O at 2.75 to 2.79 Å. Those two atoms are 1.89 Å apart. Its largest moments, in μB, are 0.71 on C and 0.10 on O.", "energy_eV": {"HSE06": 5284.195}, "of_which_Kumagai_Oba_correction_eV": 0}, {"method": "HSE06", "charge": -1, "stable_for_fermi_levels_eV": null, "net_spin_μB": 0, "structure": "One C lies 0.45 Å from a 4-fold site of O, with 1 Si at 1.87 Å and 3 In at 2.19 to 2.22 Å. One Si lies 0.32 Å from a 6-fold site of In, with 3 O at 1.71 to 1.72 Å and 1 C at 1.87 Å. Those two atoms are 1.87 Å apart.", "energy_eV": {"HSE06": 5287.227}, "of_which_Kumagai_Oba_correction_eV": 0.215}], "search": {"charges_tried": [-3, -2, -1, 0, 1, 2, 3, 4, 5, 6, 7, 8], "r2SCAN_relaxations_in_the_small_cell": 675, "r2SCAN_relaxations_in_the_main_cell": 70, "HSE06_relaxations": 34}, "host_crystal": {"lattice": "relaxed in r²SCAN", "primitive_cell_Å": ["5.0785 5.0785 5.0785", "5.0785 -5.0785 -5.0785", "-5.0785 5.0785 -5.0785"], "atoms_Å": ["In 0.0000 0.0000 0.0000", "In 0.0000 5.0785 0.0000", "In 0.0000 0.0000 -5.0785", "In 5.0785 0.0000 0.0000", "In -2.1945 5.0785 -2.5393", "In 7.2731 0.0000 -2.5393", "In 2.1945 0.0000 -2.5393", "In 2.8840 5.0785 -2.5393", "In 2.5393 2.8840 0.0000", "In 2.5393 2.1945 -5.0785", "In 7.6178 2.1945 0.0000", "In -2.5393 2.8840 -5.0785", "In 0.0000 2.5393 -7.2731", "In 5.0785 2.5393 2.1945", "In 5.0785 2.5393 -2.8840", "In 0.0000 2.5393 -2.1945", "O 0.9685 1.4232 -3.7361", "O 4.1100 3.6553 -1.3424", "O -0.9685 3.6553 -3.7361", "O 6.0471 1.4232 -1.3424", "O 0.9685 8.7339 -1.3424", "O 4.1100 -3.6553 -3.7361", "O -0.9685 6.5017 -1.3424", "O 6.0471 -1.4232 -3.7361", "O 1.3424 6.0471 -3.6553", "O 3.7361 -0.9685 -1.4232", "O 1.3424 4.1100 -1.4232", "O 3.7361 0.9685 -3.6553", "O 3.7361 6.0471 3.6553", "O 1.3424 -0.9685 -8.7339", "O 3.7361 4.1100 1.4232", "O 1.3424 0.9685 -6.5017", "O 1.4232 6.4210 0.9685", "O 3.6553 -1.3424 -6.0471", "O 3.6553 6.4210 -0.9685", "O 1.4232 -1.3424 -4.1100", "O 3.6553 3.7361 -4.1100", "O 1.4232 1.3424 -0.9685", "O 1.4232 3.7361 -6.0471", "O 3.6553 1.3424 0.9685"], "static_permittivity_in_r2SCAN_xx_yy_zz": [10.5, 10.5, 10.5], "supercells": {"small": {"atoms": 80, "nearest_image_Å": 10.2}, "main": {"atoms": 160, "nearest_image_Å": 14.4, "matrix": [[-1, 1, 0], [-1, -1, -2], [-1, -2, -1]], "k_point": [-0.02, 0.52, -0.25]}, "large": {"atoms": 320, "nearest_image_Å": 17.6}}}, "notes_on_the_results": {"notes_with_values_in_HSE06_unless_they_name_another_method": ["C_O–Si_In(+7) has more of the host's atoms off their sites than at -1, so its further carriers may be held by the rearranged host as much as by the defect.", "C_O–Si_In(+7) has a charge correction of 6.0 eV, so its energy is less sure.", "C_O–Si_In(+7) fits a point charge poorly, so its correction may be off by 0.3 eV, by a rough estimate.", "C_O–Si_In(+5) has rearranged so that its parts' sites are 4.17 Å apart, against 2.14 Å for the nearest such sites, so its binding and levels aren't those of a plain pair on nearest sites. One on neighbouring sites was 0.03 eV higher.", "C_O–Si_In(+5) has a charge correction of 3.0 eV, so its energy is less sure.", "C_O–Si_In(+4) has rearranged so that its parts' sites are 4.17 Å apart, against 2.14 Å for the nearest such sites, so its binding and levels aren't those of a plain pair on nearest sites. One on neighbouring sites was 0.06 eV higher.", "C_O–Si_In(+3) has rearranged so that its parts' sites are 4.17 Å apart, against 2.14 Å for the nearest such sites, so its binding and levels aren't those of a plain pair on nearest sites. One on neighbouring sites was 0.09 eV higher.", "C_O(+6) moves, in r²SCAN, by -0.20 eV in the large cell, so its energy isn't converged with the size.", "C_O(+6) has a charge correction of 5.0 eV, so its energy is less sure.", "C_O(+6) fits a point charge poorly, so its correction may be off by 0.3 eV, by a rough estimate.", "C_O(+4) has a state in which atoms of the host have joined or left their sites, which isn't counted, whether the host or a guest holds the further holes. It would lie under the less positive charges for a Fermi level below 2.35 eV. The state that is given lies 0.23 eV above it.", "In HSE06 the host traps a hole by itself, 0.11 eV from the band's edge, so a further one that a defect holds no more than 0.05 eV deeper isn't counted."]}, "run_times": ["search of many r²SCAN relaxations, four at a time, in the small cell, 16 runs (80 atoms): 667 to 1,843 s each on 16 vCPUs (AMD EPYC, Intel Xeon).", "r²SCAN relaxation, in the main cell, 79 runs: 64 to 266 s each on 8 vCPUs (AMD EPYC, Intel Xeon).", "HSE06 band edges, in the primitive cell (40 atoms): 15 s on 32 vCPUs (AMD EPYC).", "r²SCAN band edges, in the primitive cell, 2 runs (40 atoms): 7 to 12 s each on 32 vCPUs (AMD EPYC).", "HSE06 relaxation, in the main cell, 35 runs: 6 to 18 s each on one H100.", "r²SCAN relaxation, in the large cell: 54 s on 32 vCPUs (AMD EPYC).", "r²SCAN relaxation, in the large cell, 6 runs: 6 to 12 s each on one H100.", "PBE0 relaxation, in the main cell, 7 runs: 6 to 16 s each on one H100.", "PBE0 band edges, in the primitive cell (40 atoms): 12 s on 32 vCPUs (AMD EPYC)."]}